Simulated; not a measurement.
{"formula": "Sc6Ru5Cu", "space_group": "Immm", "property": "Bader charges", "method": {"name": "r²SCAN, with Bader's analysis of the density", "program": "our DFT code", "known_error": "In our tests on over 100 crystals, our DFT code's and VASP's mean charges of an element differed by 0.01 e in the median, and by about 0.3 e at most, in perchlorates, where our DFT code's match a calculation with all the electrons."}, "notes": ["Sites are numbered by element in the order of the structure's list, and are given only where an element's atoms differ by 0.05 e or more.", "A Bader charge is not an oxidation state: in a salt it's usually smaller, and in an alloy it also counts how the atoms share the space.", "Our own script averages the atoms' charges, and gives any maximum of the density on a bond between two like atoms of a non-metal or metalloid to those atoms.", "Electrons between the atoms, as in an electride, count as an atom's unless the density has a maximum there."], "values": {"mean_charges_e": {"Sc": 1.48, "Ru": -1.58, "Cu": -1.01}, "charges_of_unlike_sites_e": {"Ru1": -1.6, "Ru2": -1.54, "Ru3": -1.61}, "mean_basin_volumes_Å3": {"Sc": 10.2, "Ru": 23.2, "Cu": 19.0}}, "structure": {"cell": {"a": 4.525, "b": 6.418, "c": 13.515}, "sites": [["Sc", "4g", 0, 0.242, 0], ["Sc", "8l", 0, 0.2544, 0.3305], ["Ru", "2b", 0, 0.5, 0.5], ["Ru", "4i", 0, 0, 0.1668], ["Ru", "4j", 0.5, 0, 0.3368], ["Cu", "2c", 0.5, 0.5, 0]], "relaxed_in": "r²SCAN", "starting_structure": "a calculated one from the Alexandria database"}, "ground_state": {"method": "r²SCAN", "program": "our DFT code", "energy_above_hull_meV_per_atom": 0, "magnetic_order": "none"}, "run_times": {"this_property": ["Our DFT code, r²SCAN single point with Bader charges (12 atoms, 480 k-points): 16 s on 16 vCPUs (AMD EPYC)."]}}